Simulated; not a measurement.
{"material": "amorphous SiO₂/largely crystalline HfO₂ with an oxide layer of 75% Pb and 25% Th", "family": "dipole layers between amorphous silica and largely crystalline hafnia", "design": {"dopant": "Pb", "codopant": "Th", "share": 25}, "added_cations_1e14_per_cm2": {"Pb": 5.44, "Th": 1.81}, "method": "Learned potentials made this structure. NEP89 quenched the two films, and PET-MAD relaxed them, and then, with every mass set to 25 u, melted the middle of the stack at 5000 K, held it at 3200 K for 4.5 ps, cooled it to 1400 K in 9 ps and then to 100 K, and relaxed it. r²SCAN at 500 eV (PAW, Γ point, dipole correction) then relaxed it for up to 12 steps, towards 0.12 eV/Å. Atoms tagged 0 stayed where the potentials put them, and those tagged 2 moved as one body. The undoped stacks' and crystalline oxides' values were calculated beforehand in the DFT code, with the same PAW files. A threshold shift is the vacuum step of a blank, which is the same stack with a layer of HfO₂, less this stack's.", "check_against_measurements": "This method missed its check: for six elements, differences between mean shifts were 0.32 V off, where 0.25 was allowed and predicting no change gives 0.44. That supports a large change's direction, and not its size. The other quantities are unchecked. No measured shift was compared for Pb. No measured shift was compared for Th.", "limits": "There is no silicon channel, gate metal or fixed charge, and the layer was put at the interface by hand. The potentials have no explicit long-range electrostatics. PET-MAD's energies favour large dipoles more than r²SCAN's do, so it probably exaggerates differences between layers. The slab's free faces can set its gap. The melt's height is fixed by an assumed volume for each oxide, which the added thickness mostly repeats.", "note": "This is one small glass. Its step scatters from glass to glass by 0.6 to 1.2 V, depending on the layer, so only the mean of many is a prediction. A state's shares are as the DFT code divides it among the atoms, and another division would give other shares.", "zero_of_the_shifts": "The blank only adds HfO₂ to HfO₂, which should shift nothing, yet its vacuum step lies 0.26 ± 0.05 V from that of the stack with no layer, for an unknown cause. So the zero of these shifts is unsure by about that much, and those from the blank were mostly more negative than the measured ones.", "threshold_shift_of_all_cells_V": {"mean": -0.705, "standard_error": 0.078, "cells": 128, "mean_from_the_stack_with_no_layer": -0.44}, "r2SCAN": {"vacuum_step_hafnia_less_silica_eV": 0.693, "slab_gap_eV": 2.928, "highest_filled_state_shares": {"O": 0.76, "Si": 0.0, "Hf": 0.05, "Pb": 0.19, "Th": 0.0}, "lowest_empty_state_shares": {"O": 0.57, "Si": 0.42, "Hf": 0.0, "Pb": 0.01, "Th": 0.0}, "threshold_shift_V": -1.441, "largest_force_left_eV_per_angstrom": 0.081, "dopants": {"Pb": {"effective_coordination_number": 3.8, "oxygen_bond_angstrom": 2.342, "share_of_its_oxygens_on_Si": 0.18, "share_of_its_oxygens_on_Hf": 0.86}, "Th": {"effective_coordination_number": 4.98, "oxygen_bond_angstrom": 2.292, "share_of_its_oxygens_on_Si": 0.18, "share_of_its_oxygens_on_Hf": 0.82}}, "Si_O_Si_bridges": 44, "oxygens_on_one_Si": 7, "O_O_bonds": 0}, "structure_from_the_learned_potentials": {"cell_angstrom": [10.5, 10.5, 29.0], "elements": "O Si Si O Si Si O O O O O O O O Si Si O Si O O Si O Si O O O O O O O O O Si Si Si Si O Si O O O O O O O O O Si Si Si O O Si O Si Si Si O O Si O Si O O O O O O O O Si O O O O Hf O Hf Hf O O Hf O O Hf O O O O O O O O O Hf O O O O Hf Hf O Hf Hf Hf O O Hf O Hf O O Hf Hf Hf O Hf O Hf Hf O Hf O O O O O O O O O O O O Hf O O Hf O O Hf Hf O O O O Pb O O Pb O O O O Pb Th Th Pb O Pb O Pb", "tags": "001111010100100111101010100001111000001110011111100001000101111000001001212112212111211222221112121212211222212222211212111111122121111222211212111111111111111111", "positions_angstrom": [[3.792, 8.636, 7.395], [7.759, 6.128, 5.662], [9.064, 0.944, 8.903], [3.608, 8.907, 12.059], [10.309, 8.812, 8.508], [10.341, 10.002, 11.129], [2.529, 9.743, 5.466], [4.136, 5.243, 9.618], [0.84, 8.974, 7.269], [9.675, 7.339, 8.697], [9.82, 1.981, 7.798], [0.315, 0.647, 5.778], [0.517, 9.162, 9.904], [5.934, 2.507, 5.372], [5.158, 8.145, 8.136], [4.582, 1.906, 12.769], [7.812, 3.187, 11.392], [3.151, 1.026, 8.865], [3.309, 0.896, 12.975], [5.305, 6.587, 7.754], [1.68, 1.1, 12.95], [7.894, 6.068, 7.273], [3.124, 5.904, 10.77], [7.062, 10.428, 5.326], [6.339, 3.353, 9.336], [6.581, 5.103, 5.214], [7.075, 1.338, 7.524], [5.059, 8.904, 5.089], [7.426, 7.683, 5.253], [5.046, 8.48, 9.718], [1.021, 10.342, 12.165], [3.481, 6.188, 12.322], [7.349, 4.318, 10.296], [0.003, 4.905, 5.801], [1.467, 10.311, 6.551], [2.9, 5.617, 5.595], [6.392, 8.9, 7.394], [5.436, 4.038, 5.679], [2.007, 4.686, 10.803], [2.736, 7.38, 10.113], [7.422, 1.136, 9.772], [0.161, 3.307, 5.648], [8.515, 2.015, 5.475], [6.708, 5.589, 10.987], [9.212, 9.108, 11.823], [9.856, 0.894, 10.32], [2.778, 2.296, 9.793], [7.299, 1.645, 11.491], [6.117, 1.88, 8.712], [7.073, 1.446, 5.905], [10.377, 5.223, 7.4], [4.625, 1.343, 8.103], [3.629, 8.592, 5.759], [8.652, 4.863, 9.425], [6.535, 8.962, 5.755], [9.963, 1.967, 6.178], [4.356, 5.309, 8.019], [1.102, 1.165, 14.423], [9.2, 5.596, 5.08], [2.495, 3.179, 11.148], [3.153, 10.178, 9.753], [3.551, 8.772, 10.487], [9.1, 9.934, 8.29], [1.372, 5.433, 5.127], [4.016, 4.548, 5.008], [2.956, 5.472, 7.221], [5.168, 4.098, 7.295], [2.117, 0.875, 7.625], [8.017, 0.815, 12.597], [3.246, 7.139, 5.187], [9.157, 5.873, 8.253], [5.674, 1.461, 11.612], [4.333, 7.524, 23.992], [4.526, 1.952, 16.851], [0.835, 10.338, 23.947], [4.619, 6.411, 16.706], [9.944, 9.781, 17.758], [0.835, 3.718, 22.457], [4.335, 8.97, 22.47], [7.86, 9.415, 20.108], [6.087, 5.133, 21.975], [4.558, 2.652, 18.795], [6.059, 3.964, 18.275], [4.431, 8.998, 20.327], [4.334, 3.717, 22.459], [6.56, 10.1, 14.86], [9.226, 10.009, 15.096], [6.087, 10.383, 21.985], [0.834, 5.083, 23.932], [7.832, 10.337, 23.946], [7.837, 5.084, 23.932], [2.585, 5.132, 21.976], [1.303, 6.314, 18.892], [2.368, 8.985, 18.056], [2.606, 9.896, 19.767], [7.832, 2.28, 23.988], [5.242, 2.157, 14.215], [7.832, 7.524, 23.991], [2.56, 3.411, 18.43], [6.084, 6.379, 23.562], [2.583, 5.019, 19.75], [4.333, 2.278, 23.99], [0.835, 8.971, 22.472], [7.909, 9.431, 13.529], [7.776, 2.964, 18.736], [2.585, 2.603, 22.175], [9.585, 7.857, 22.18], [7.834, 8.97, 22.471], [9.583, 10.383, 21.99], [5.961, 10.25, 19.685], [6.084, 7.856, 22.179], [2.584, 10.384, 21.988], [9.584, 6.378, 23.562], [9.583, 1.136, 23.571], [2.584, 6.379, 23.562], [0.772, 9.019, 20.384], [0.588, 2.596, 18.741], [0.834, 2.28, 23.987], [9.766, 10.249, 19.742], [6.084, 1.132, 23.569], [9.855, 7.171, 17.019], [6.169, 1.06, 16.098], [6.37, 1.691, 19.486], [6.414, 7.059, 17.337], [1.186, 0.884, 19.517], [4.803, 7.579, 14.927], [4.966, 4.82, 15.73], [9.584, 2.604, 22.176], [4.338, 10.336, 23.944], [0.404, 1.9, 16.829], [4.336, 5.083, 23.932], [4.28, 3.938, 20.369], [0.795, 3.992, 20.282], [3.962, 6.013, 18.603], [1.3, 7.521, 17.24], [9.585, 5.132, 21.975], [6.083, 2.604, 22.176], [7.833, 3.719, 22.458], [2.585, 7.858, 22.18], [4.04, 0.809, 19.405], [0.367, 0.002, 15.964], [2.584, 1.134, 23.57], [7.908, 4.063, 20.343], [0.834, 7.524, 23.991], [1.38, 2.445, 12.068], [3.866, 3.219, 12.059], [6.088, 5.829, 19.709], [9.265, 1.647, 19.352], [7.714, 2.178, 16.62], [9.632, 5.797, 19.694], [6.356, 10.177, 17.646], [6.621, 8.26, 12.465], [9.535, 3.935, 17.998], [1.489, 8.909, 15.432], [9.472, 3.324, 15.806], [8.047, 8.444, 16.732], [2.975, 7.827, 13.918], [3.456, 3.313, 15.417], [8.008, 7.669, 14.64], [6.426, 6.299, 13.693], [2.578, 6.548, 16.024], [7.362, 7.755, 10.534]]}, "structure_after_r2SCAN": {"cell_angstrom": [10.5, 10.5, 29.0], "elements": "O Si Si O Si Si O O O O O O O O Si Si O Si O O Si O Si O O O O O O O O O Si Si Si Si O Si O O O O O O O O O Si Si Si O O Si O Si Si Si O O Si O Si O O O O O O O O Si O O O O Hf O Hf Hf O O Hf O O Hf O O O O O O O O O Hf O O O O Hf Hf O Hf Hf Hf O O Hf O Hf O O Hf Hf Hf O Hf O Hf Hf O Hf O O O O O O O O O O O O Hf O O Hf O O Hf Hf O O O O Pb O O Pb O O O O Pb Th Th Pb O Pb O Pb", "tags": "001111010100100111101010100001111000001110011111100001000101111000001001212112212111211222221112121212211222212222211212111111122121111222211212111111111111111111", "positions_angstrom": [[3.792, 8.636, 7.395], [7.759, 6.128, 5.662], [9.09, 0.949, 8.906], [3.7, 8.975, 12.02], [10.314, 8.812, 8.507], [10.415, 10.023, 11.088], [2.529, 9.743, 5.466], [4.15, 5.253, 9.61], [0.84, 8.974, 7.269], [9.688, 7.34, 8.675], [9.82, 1.981, 7.798], [0.315, 0.647, 5.778], [0.57, 9.154, 9.871], [5.934, 2.507, 5.372], [5.158, 8.145, 8.136], [4.635, 1.998, 12.626], [7.823, 3.24, 11.364], [3.156, 1.057, 8.848], [3.374, 0.987, 12.84], [5.305, 6.587, 7.754], [1.75, 1.171, 12.826], [7.894, 6.068, 7.273], [3.138, 5.952, 10.74], [7.062, 10.428, 5.326], [6.363, 3.366, 9.295], [6.581, 5.103, 5.214], [7.075, 1.338, 7.524], [5.059, 8.904, 5.089], [7.426, 7.683, 5.253], [5.081, 8.522, 9.7], [1.118, 10.374, 12.083], [3.503, 6.221, 12.275], [7.346, 4.349, 10.262], [0.003, 4.905, 5.801], [1.467, 10.311, 6.551], [2.9, 5.617, 5.595], [6.392, 8.9, 7.394], [5.436, 4.038, 5.679], [1.993, 4.762, 10.724], [2.778, 7.43, 10.069], [7.492, 1.171, 9.742], [0.161, 3.307, 5.648], [8.515, 2.015, 5.475], [6.692, 5.636, 10.902], [9.296, 9.122, 11.776], [9.932, 0.907, 10.282], [2.772, 2.378, 9.681], [7.339, 1.694, 11.445], [6.124, 1.879, 8.719], [7.073, 1.446, 5.905], [10.377, 5.223, 7.4], [4.625, 1.343, 8.103], [3.629, 8.592, 5.759], [8.675, 4.862, 9.414], [6.535, 8.962, 5.755], [9.963, 1.967, 6.178], [4.356, 5.309, 8.019], [1.164, 1.292, 14.279], [9.2, 5.596, 5.08], [2.512, 3.257, 11.041], [3.175, 10.223, 9.743], [3.592, 8.816, 10.465], [9.11, 9.935, 8.293], [1.372, 5.433, 5.127], [4.016, 4.548, 5.008], [2.956, 5.472, 7.221], [5.168, 4.098, 7.295], [2.117, 0.875, 7.625], [8.091, 0.857, 12.507], [3.246, 7.139, 5.187], [9.157, 5.873, 8.253], [5.709, 1.498, 11.461], [4.582, 7.733, 23.772], [4.728, 2.082, 16.675], [1.084, 10.547, 23.727], [4.82, 6.497, 16.552], [10.144, 9.915, 17.611], [1.084, 3.927, 22.237], [4.584, 9.179, 22.25], [8.1, 9.611, 19.899], [6.336, 5.342, 21.755], [4.807, 2.864, 18.597], [6.291, 4.196, 18.048], [4.667, 9.201, 20.098], [4.583, 3.926, 22.239], [6.634, 10.222, 14.706], [9.339, 10.115, 14.994], [6.336, 10.592, 21.765], [1.083, 5.293, 23.712], [8.081, 10.546, 23.726], [8.086, 5.294, 23.712], [2.834, 5.341, 21.756], [1.562, 6.586, 18.801], [2.563, 9.296, 17.811], [2.845, 10.131, 19.563], [8.081, 2.489, 23.768], [5.353, 2.27, 14.026], [8.081, 7.734, 23.771], [2.797, 3.627, 18.189], [6.332, 6.589, 23.342], [2.819, 5.209, 19.568], [4.581, 2.487, 23.77], [1.084, 9.18, 22.252], [7.997, 9.48, 13.471], [8.018, 3.179, 18.494], [2.834, 2.812, 21.955], [9.834, 8.066, 21.96], [8.083, 9.18, 22.251], [9.832, 10.593, 21.77], [6.195, 10.469, 19.517], [6.332, 8.066, 21.959], [2.833, 10.593, 21.768], [9.833, 6.587, 23.342], [9.832, 1.345, 23.351], [2.833, 6.588, 23.342], [1.021, 9.234, 20.164], [0.826, 2.797, 18.532], [1.083, 2.489, 23.767], [10.003, 10.479, 19.585], [6.333, 1.341, 23.349], [10.071, 7.314, 16.908], [6.372, 1.198, 15.944], [6.62, 1.906, 19.229], [6.624, 7.14, 17.136], [1.41, 1.111, 19.355], [4.975, 7.644, 14.787], [5.071, 4.904, 15.538], [9.832, 2.814, 21.956], [4.587, 10.545, 23.724], [0.62, 2.034, 16.655], [4.584, 5.292, 23.712], [4.514, 4.134, 20.153], [1.03, 4.194, 20.059], [4.19, 6.209, 18.439], [1.497, 7.741, 17.154], [9.834, 5.341, 21.755], [6.331, 2.813, 21.956], [8.082, 3.928, 22.238], [2.834, 8.067, 21.96], [4.294, 1.041, 19.264], [0.502, 0.13, 15.834], [2.833, 1.344, 23.35], [8.149, 4.282, 20.1], [1.083, 7.733, 23.771], [1.409, 2.498, 11.94], [3.911, 3.294, 11.9], [6.337, 6.054, 19.515], [9.497, 1.862, 19.126], [7.923, 2.349, 16.39], [9.861, 5.994, 19.498], [6.6, 10.332, 17.475], [6.696, 8.304, 12.411], [9.786, 4.13, 17.752], [1.595, 9.034, 15.271], [9.731, 3.47, 15.581], [8.252, 8.57, 16.675], [3.062, 7.889, 13.881], [3.562, 3.391, 15.292], [8.163, 7.76, 14.577], [6.592, 6.346, 13.694], [2.75, 6.723, 15.945], [7.386, 7.791, 10.502]]}, "run_times": ["melt and quench of 2 cells with the learned potential PET-MAD, 64 runs (162 atoms): 2,107 to 6,017 s each on 4 vCPUs (AMD EPYC, Intel Xeon).", "r²SCAN relaxation, 128 runs (162 atoms): 150 to 1,161 s each on 16 vCPUs (AMD EPYC, Intel Xeon).", "HSE06 single point, 4 runs (162 atoms): 513 to 1,019 s each on 16 vCPUs (AMD EPYC, Intel Xeon)."]}